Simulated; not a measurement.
{"series": "surface segregation, as the face changes (dopant: In; its sublattice: cation sites; crystal: AlAs; cover: none)", "what_changes": "the face", "about": "These values are gathered from the members' own records, and the series may have further members that aren't given here. A pair of members is compared in the methods that have both. The methods disagree on it if two put it in opposite orders, each by more than any stated margin, and it's otherwise too close to tell if one is within that margin. Signs are counted likewise. A percentage is null where the mean size is within the margin. Agreement between methods doesn't show that they're right.", "quantities": [{"quantity": "the segregation energy from a deep layer to the lowest site in the outermost layer of the atoms that it replaces, with any cover left in place, in eV", "methods_and_checks": ["Plane-wave PAW DFT on slabs in the DFT code, with no zero-point terms. The structures were relaxed with r²SCAN+rVV10, and any other method is a single point on those. This sort of step missed our check against measurements. Against 6 measured segregation enthalpies on Si(001) and Ge(001), r²SCAN+rVV10 was off by 0.29 eV on average (53% of their mean size), and too low in 4. On the same structures the error was 0.30 eV (53%) in HSE06-D3(BJ), 0.26 eV (47%) in rev-vdW-DF2, 0.28 eV (51%) in RPBE. Of 9 differences over 0.3 eV between those cases, r²SCAN+rVV10 had the right sign in 8, and was off by 0.39 eV (72%) on average. The references are all one laboratory's, from growth that may not have reached equilibrium, and no compound was checked. RPBE has no dispersion term, so can put a state that dispersion binds, as it does a large adsorbed molecule, far too high. The methods' agreement is therefore also counted without it. "], "members": [{"member": "(001)-c(4×4)β", "r²SCAN+rVV10": -0.22, "HSE06-D3(BJ)": -0.22, "rev-vdW-DF2": -0.23, "RPBE": -0.24, "ωB97M-V": -0.22}, {"member": "(110)", "r²SCAN+rVV10": -0.34, "HSE06-D3(BJ)": -0.35, "rev-vdW-DF2": -0.39, "RPBE": -0.43, "ωB97M-V": -0.31}], "agreement": {"margin": 0.03, "all methods but RPBE": {"on_each_member's_sign": {"agree": 2, "disagree": 0}, "on_each_pair's_order": {"agree": 1, "disagree": 0}}, "all methods": {"on_each_member's_sign": {"agree": 2, "disagree": 0}, "on_each_pair's_order": {"agree": 1, "disagree": 0}}, "HSE06-D3(BJ) against r²SCAN+rVV10": {"on_each_member's_sign": {"agree": 2, "disagree": 0}, "on_each_pair's_order": {"agree": 1, "disagree": 0}, "mean_difference": -0.005, "mean_absolute_difference_as_percent_of_the_mean_size": 1.8, "mean_absolute_difference_in_changes_between_members_as_percent_of_their_mean_size": 8.3}, "rev-vdW-DF2 against r²SCAN+rVV10": {"on_each_member's_sign": {"agree": 2, "disagree": 0}, "on_each_pair's_order": {"agree": 1, "disagree": 0}, "mean_difference": -0.03, "mean_absolute_difference_as_percent_of_the_mean_size": 10.7, "mean_absolute_difference_in_changes_between_members_as_percent_of_their_mean_size": 33.3}, "ωB97M-V against r²SCAN+rVV10": {"on_each_member's_sign": {"agree": 2, "disagree": 0}, "on_each_pair's_order": {"agree": 1, "disagree": 0}, "mean_difference": 0.015, "mean_absolute_difference_as_percent_of_the_mean_size": 5.4, "mean_absolute_difference_in_changes_between_members_as_percent_of_their_mean_size": 25.0}, "RPBE against r²SCAN+rVV10": {"on_each_member's_sign": {"agree": 2, "disagree": 0}, "on_each_pair's_order": {"agree": 1, "disagree": 0}, "mean_difference": -0.055, "mean_absolute_difference_as_percent_of_the_mean_size": 19.6, "mean_absolute_difference_in_changes_between_members_as_percent_of_their_mean_size": 58.3}}}, {"quantity": "the segregation energy from a deep layer to the lowest site in the second outermost layer of the atoms that it replaces, with any cover left in place, in eV", "methods_and_checks": ["Plane-wave PAW DFT on slabs in the DFT code, with no zero-point terms. The structures were relaxed with r²SCAN+rVV10, and any other method is a single point on those. This sort of step missed our check against measurements. Against 6 measured segregation enthalpies on Si(001) and Ge(001), r²SCAN+rVV10 was off by 0.29 eV on average (53% of their mean size), and too low in 4. On the same structures the error was 0.30 eV (53%) in HSE06-D3(BJ), 0.26 eV (47%) in rev-vdW-DF2, 0.28 eV (51%) in RPBE. Of 9 differences over 0.3 eV between those cases, r²SCAN+rVV10 had the right sign in 8, and was off by 0.39 eV (72%) on average. The references are all one laboratory's, from growth that may not have reached equilibrium, and no compound was checked. RPBE has no dispersion term, so can put a state that dispersion binds, as it does a large adsorbed molecule, far too high. The methods' agreement is therefore also counted without it. "], "members": [{"member": "(001)-c(4×4)β", "r²SCAN+rVV10": -0.05, "HSE06-D3(BJ)": -0.04, "rev-vdW-DF2": -0.04, "RPBE": -0.05, "ωB97M-V": -0.04}, {"member": "(110)", "r²SCAN+rVV10": -0.05, "HSE06-D3(BJ)": -0.02, "rev-vdW-DF2": -0.08, "RPBE": -0.09, "ωB97M-V": -0.03}], "agreement": {"margin": 0.03, "all methods but RPBE": {"on_each_member's_sign": {"agree": 1, "disagree": 0, "too_close_to_tell": 1}, "on_each_pair's_order": {"agree": 0, "disagree": 0, "too_close_to_tell": 1}}, "all methods": {"on_each_member's_sign": {"agree": 1, "disagree": 0, "too_close_to_tell": 1}, "on_each_pair's_order": {"agree": 0, "disagree": 0, "too_close_to_tell": 1}}, "HSE06-D3(BJ) against r²SCAN+rVV10": {"on_each_member's_sign": {"agree": 1, "disagree": 0, "too_close_to_tell": 1}, "on_each_pair's_order": {"agree": 0, "disagree": 0, "too_close_to_tell": 1}, "mean_difference": 0.02, "mean_absolute_difference_as_percent_of_the_mean_size": 40.0, "mean_absolute_difference_in_changes_between_members_as_percent_of_their_mean_size": null}, "rev-vdW-DF2 against r²SCAN+rVV10": {"on_each_member's_sign": {"agree": 2, "disagree": 0}, "on_each_pair's_order": {"agree": 0, "disagree": 0, "too_close_to_tell": 1}, "mean_difference": -0.01, "mean_absolute_difference_as_percent_of_the_mean_size": 40.0, "mean_absolute_difference_in_changes_between_members_as_percent_of_their_mean_size": null}, "ωB97M-V against r²SCAN+rVV10": {"on_each_member's_sign": {"agree": 1, "disagree": 0, "too_close_to_tell": 1}, "on_each_pair's_order": {"agree": 0, "disagree": 0, "too_close_to_tell": 1}, "mean_difference": 0.015, "mean_absolute_difference_as_percent_of_the_mean_size": 30.0, "mean_absolute_difference_in_changes_between_members_as_percent_of_their_mean_size": null}, "RPBE against r²SCAN+rVV10": {"on_each_member's_sign": {"agree": 2, "disagree": 0}, "on_each_pair's_order": {"agree": 0, "disagree": 0, "too_close_to_tell": 1}, "mean_difference": -0.02, "mean_absolute_difference_as_percent_of_the_mean_size": 40.0, "mean_absolute_difference_in_changes_between_members_as_percent_of_their_mean_size": null}}}]}